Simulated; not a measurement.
{"subject": "a clean grain boundary", "material": "Ir (fcc)", "boundary": "Σ65 (740)[001] symmetric tilt boundary", "method": "Plane-wave PAW DFT in our DFT code, at 0 K, without vibrations or spin–orbit coupling. The cell is a periodic bicrystal of 106 atoms, with two equivalent boundaries about 13 Å apart. r²SCAN relaxed its atoms (to 0.01 eV/Å, from a shaken start in place of the program's test for saddles) and its third vector, with the other two held at r²SCAN's bulk lattice. The boundary's energy is the bicrystal's excess over the perfect crystal, on the same k-points in the plane. The work of separation is the energy to part one boundary into two faces in the same repeat, so it has no plastic work and no larger reconstruction. The faces are as the cut leaves them, and may keep part of the boundary. r²SCAN relaxed the faces on a coarser mesh, and their energy is on the bicrystal's. The values in PBEsol and RPBE are single points on r²SCAN's structures, scaled evenly to each method's own bulk volume. The bicrystal's mesh has 64 k-points, a Gaussian smearing of 0.15 eV is extrapolated to none, and the smooth cutoff's middle is 570 eV in r²SCAN, 450 eV in PBEsol and 450 eV in RPBE. The search for lower electronic states was on for these energies.", "search": "Potentials only proposed the structures. 628 trials, many with annealing, varied the grains' slide and the boundary's number of atoms, in repeats of up to 2 coincidence cells. Most ran on the learned potential NEP89, and the learned potential PET-MAD ranked the best. The first two searches, which were independent, ended on the same energy. r²SCAN relaxed 5 candidates, and this is the lowest that ended soundly, or the simplest within 0.003 J/m² plus 0.7% of it. The cut is the weakest that the potential found among 86 flat and wavy ones, with the two weakest compared in r²SCAN.", "lab_check": "This sort missed its lab check, of clean boundaries in metals. The median of three of our higher-energy boundaries stood for a polycrystal. The energies were measured hot, and ours are at 0 K. Works of separation are unchecked.", "our_tests": "These are of samples from all our crystals. Of 62 boundaries searched again, about three times as long and from other seeds, 4 fell by 3 to 5% in energy and no other by over 1%. In 30, grains 1.7 times as thick changed the energy by 1.3% on average (at most 6.5%), and the excess volume by 0.03 Å (10% of its mean). Relaxing 13 again, with no symmetry and the program's own tolerances and test for saddles, left 12 within 0.5%, while one grain of the other transformed. On six, VASP's r²SCAN was within 3% of our DFT code's in the work of separation, and in the energy within 4%, or 0.003 J/m² for a twin of 0.02.", "geometry": {"relation": "The upper grain is the lower one turned by 180° about the boundary's normal.", "disorientation_deg": 30.5, "lower_grain's_directions": {"x": "[001]", "y": "[4-70]"}, "r²SCAN_lattice_constants_A": [3.845, 3.845, 3.845], "in_series": ["symmetric tilt about [001], at 59.5° (the tilt angle, which is 0° on (100))"]}, "boundary_energy_J_m2": {"r²SCAN": 1.933, "PBEsol": 2.086, "RPBE": 1.762}, "work_of_separation_J_m2": {"r²SCAN": 4.7, "PBEsol": 5.0, "RPBE": 3.83}, "agreement": "The methods agree on the sign of the boundary's energy, and span 17% of r²SCAN's value. The methods agree on the sign of the work of separation, and span 25% of r²SCAN's value.", "r²SCAN_form": {"about": "A bond joins atoms within 3.28 Å. An atom is disturbed if its nearest shells, of twelve or more atoms, lie, as a root mean square, over a tenth of the shortest bond from their places in either grain. A hole's radius is the distance from its middle to the nearest nucleus. Counts are for one boundary.", "excess_volume_A3_per_A2": 0.4, "repeat_in_coincidence_cells": 1, "repeat's_area_A2": 59.6, "the_boundary's_plane_is": "no mirror or glide plane", "disturbed_atoms_per_nm2": 31.9, "net_bonds_missing_per_nm2": 18.5, "bonds_cut_in_separation_per_nm2": 48.7, "shortest_distances_A": {"bicrystal": {"Ir–Ir": 2.43}, "bulk": {"Ir–Ir": 2.72}}, "roomiest_hole's_radius_A": {"bicrystal": 2.29, "bulk": 1.92}}, "r²SCAN_sites": {"about": "The 12 most disturbed of the boundary's unlike sites, and then the bulk's.", "columns": ["element", "height_over_the_boundary_A", "in_each_repeat", "bonds", "shortest_bond_A", "mean_bond_A", "voronoi_volume_A3", "bader_charge_e"], "rows": [["Ir", 0.54, 1, 12, 2.65, 2.88, 16.9, 0.02], ["Ir", -0.34, 1, 12, 2.71, 2.9, 17.5, 0.01], ["Ir", 0.7, 1, 10, 2.43, 2.67, 14.2, -0.04], ["Ir", -0.51, 1, 12, 2.68, 2.85, 16.6, -0.02], ["Ir", -0.48, 1, 10, 2.47, 2.66, 14.4, -0.05], ["Ir", 0.69, 1, 10, 2.45, 2.67, 14.8, -0.02], ["Ir", -1.74, 1, 10, 2.45, 2.71, 15.5, -0.01], ["Ir", 1.94, 1, 10, 2.47, 2.67, 14.8, -0.02], ["Ir", -1.67, 1, 10, 2.43, 2.66, 14.6, 0.0], ["Ir", 0.81, 1, 11, 2.62, 2.73, 15.2, -0.02], ["Ir", -0.57, 1, 11, 2.61, 2.71, 14.9, -0.02], ["Ir", -2.52, 1, 11, 2.66, 2.78, 16.1, -0.03], ["Ir", "bulk", null, 12, 2.72, 2.72, 14.2, 0.0]]}, "r²SCAN_other_forms": [{"repeat_in_coincidence_cells": 2, "boundary_energy_J_m2": 1.955, "excess_volume_A3_per_A2": 0.43}, {"repeat_in_coincidence_cells": 2, "boundary_energy_J_m2": 2.053, "excess_volume_A3_per_A2": 0.43}], "r²SCAN_structure": {"about": "The relaxed bicrystal, in Cartesian Å. One boundary lies at z = 13.04, and the other at about 0.", "cell": [[3.845, 0.0, 0.0], [1.922, 15.5, 0.0], [0.0, 0.0, 26.078]], "atoms": ["Ir 2.88 11.03 0.54", "Ir 0.96 3.76 0.69", "Ir 2.88 8.21 0.70", "Ir 4.81 14.99 0.81", "Ir 0.96 6.34 1.25", "Ir 2.88 2.02 1.48", "Ir 2.88 13.28 1.94", "Ir 4.81 9.00 2.16", "Ir 2.88 4.66 2.23", "Ir 0.96 0.39 2.48", "Ir 4.81 11.58 2.68", "Ir 2.88 7.31 3.06", "Ir 0.96 2.99 3.21", "Ir 4.81 14.22 3.48", "Ir 2.88 9.96 3.73", "Ir 0.96 5.64 3.91", "Ir 2.88 1.34 4.18", "Ir 2.88 12.52 4.46", "Ir 4.81 8.26 4.70", "Ir 2.88 3.96 4.86", "Ir 2.88 15.17 5.12", "Ir 4.81 10.90 5.43", "Ir 2.88 6.58 5.64", "Ir 0.96 2.30 5.84", "Ir 4.81 13.51 6.08", "Ir 2.88 9.23 6.29", "Ir 0.96 4.91 6.53", "Ir 2.88 0.63 6.81", "Ir 2.88 11.86 7.12", "Ir 0.96 7.55 7.28", "Ir 2.88 3.25 7.48", "Ir 2.88 14.46 7.76", "Ir 4.81 10.20 8.04", "Ir 2.88 5.88 8.24", "Ir 0.96 1.58 8.46", "Ir 4.81 12.84 8.74", "Ir 2.88 8.54 8.88", "Ir 0.96 4.18 9.16", "Ir 4.81 15.40 9.45", "Ir 2.88 11.15 9.72", "Ir 0.96 6.83 9.84", "Ir 2.88 2.52 10.11", "Ir 2.88 13.76 10.52", "Ir 4.81 9.47 10.67", "Ir 2.88 5.14 10.84", "Ir 0.96 0.86 11.08", "Ir 4.81 12.07 11.30", "Ir 2.88 7.78 11.37", "Ir 0.96 3.52 11.82", "Ir 0.96 6.07 12.47", "Ir 2.88 10.20 12.53", "Ir 2.88 1.76 12.56", "Ir 4.81 14.40 12.69", "Ir 2.88 4.47 13.58", "Ir 4.81 11.74 13.73", "Ir 2.88 7.29 13.74", "Ir 0.96 0.51 13.85", "Ir 4.81 9.16 14.29", "Ir 2.88 13.48 14.52", "Ir 2.88 2.22 14.98", "Ir 0.96 6.50 15.19", "Ir 2.88 10.84 15.27", "Ir 4.81 15.11 15.52", "Ir 0.96 3.92 15.71", "Ir 2.88 8.19 16.10", "Ir 4.81 12.51 16.25", "Ir 0.96 1.28 16.52", "Ir 2.88 5.54 16.77", "Ir 4.81 9.86 16.95", "Ir 2.88 14.16 17.22", "Ir 2.88 2.98 17.50", "Ir 0.96 7.24 17.74", "Ir 2.88 11.54 17.90", "Ir 2.88 0.33 18.16", "Ir 0.96 4.60 18.47", "Ir 2.88 8.91 18.68", "Ir 4.81 13.20 18.88", "Ir 0.96 1.99 19.12", "Ir 2.88 6.27 19.33", "Ir 4.81 10.59 19.57", "Ir 2.88 14.86 19.85", "Ir 2.88 3.64 20.16", "Ir 4.81 7.95 20.32", "Ir 2.88 12.25 20.52", "Ir 2.88 1.04 20.80", "Ir 0.96 5.30 21.07", "Ir 2.88 9.62 21.28", "Ir 4.81 13.92 21.50", "Ir 0.96 2.66 21.78", "Ir 2.88 6.96 21.92", "Ir 4.81 11.32 22.20", "Ir 0.96 0.10 22.49", "Ir 2.88 4.35 22.76", "Ir 4.81 8.67 22.88", "Ir 2.88 12.98 23.15", "Ir 2.88 1.74 23.56", "Ir 0.96 6.03 23.71", "Ir 2.88 10.36 23.88", "Ir 4.81 14.64 24.12", "Ir 0.96 3.43 24.34", "Ir 2.88 7.72 24.41", "Ir 4.81 11.98 24.86", "Ir 4.81 9.43 25.50", "Ir 2.88 5.30 25.57", "Ir 2.88 13.74 25.60", "Ir 0.96 1.10 25.73"]}, "run_times": ["search for the boundary's low forms, on the learned potential NEP89 (in LAMMPS) and the learned potential PET-MAD, 2 runs: 445 to 531 s each on 16 vCPUs (AMD EPYC).", "r²SCAN relaxation of the bulk, in our DFT code (1 atoms): 14 s on 16 vCPUs (AMD EPYC).", "r²SCAN relaxation of one form of the boundary, with single points of it and of the perfect crystal, in our DFT code, 3 runs (102 to 106 atoms): 790 to 985 s each on 16 vCPUs (AMD EPYC, Intel Xeon).", "r²SCAN relaxation of one form of the boundary, with single points of it and of the perfect crystal, in our DFT code, 2 runs (212 to 214 atoms): 927 to 1,043 s each on 32 vCPUs (AMD EPYC).", "r²SCAN single points of the bicrystal and the perfect crystal, in our DFT code, 3 runs (106 to 214 atoms): 1,275 to 2,978 s each on 32 vCPUs (AMD EPYC).", "search for the weakest cut, on the learned potential PET-MAD (106 atoms): 169 s on 16 vCPUs (AMD EPYC).", "r²SCAN relaxation and single point of the cleaved cell, in our DFT code, 2 runs (106 atoms): 2,064 to 4,401 s each on 32 vCPUs (AMD EPYC).", "PBEsol relaxation of the bulk, in our DFT code (1 atoms): 16 s on 16 vCPUs (AMD EPYC).", "PBEsol single points of the bicrystal and the perfect crystal, in our DFT code (106 atoms): 978 s on 16 vCPUs (Intel Xeon).", "PBEsol single point of the cleaved cell, in our DFT code (106 atoms): 835 s on 32 vCPUs (AMD EPYC).", "RPBE relaxation of the bulk, in our DFT code (1 atoms): 12 s on 16 vCPUs (AMD EPYC).", "RPBE single points of the bicrystal and the perfect crystal, in our DFT code (106 atoms): 1,167 s on 16 vCPUs (Intel Xeon).", "RPBE single point of the cleaved cell, in our DFT code (106 atoms): 1,017 s on 32 vCPUs (AMD EPYC).", "r²SCAN single points of the bicrystal and the perfect crystal, in our DFT code, in which at least one calculation stopped for want of memory: 2,352 s on 32 vCPUs (AMD EPYC)."]}